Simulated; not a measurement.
{"formula": "YbClF", "space_group": "P4/nmm", "property": "Bader charges", "method": {"name": "r²SCAN, with Bader's analysis of the density", "program": "our DFT code", "known_error": "In our tests on over 100 crystals, our DFT code's and VASP's mean charges of an element differed by 0.01 e in the median, and by about 0.3 e at most, in perchlorates, where our DFT code's match a calculation with all the electrons."}, "notes": ["A Bader charge is not an oxidation state: in a salt it's usually smaller, and in an alloy it also counts how the atoms share the space.", "Our own script averages the atoms' charges, and gives any maximum of the density on a bond between two like atoms of a non-metal or metalloid to those atoms.", "The values leave out spin–orbit coupling.", "The remaining notes are on the crystal's structure and ground state.", "r²SCAN binds trivalent Yb too weakly, by about 0.6 eV for each Yb atom beyond its usual error, and divalent YbCl₂ by 0.4, in our tests against measurement.", "r²SCAN puts ytterbium's filled 4f states too high, so the real gap may be much wider than r²SCAN's.", "With spin–orbit coupling a gap in r²SCAN is usually too narrow, so it needn't be nearer the real one than the gap without."], "values": {"mean_charges_e": {"Yb": 1.66, "Cl": -0.82, "F": -0.84}, "mean_basin_volumes_Å3": {"Yb": 14.8, "Cl": 24.9, "F": 11.8}}, "structure": {"origin_choice": 2, "cell": {"a": 3.883, "c": 6.83}, "sites": [["Yb", "2c", 0.25, 0.25, 0.2045], ["Cl", "2c", 0.25, 0.25, 0.6445], ["F", "2a", 0.75, 0.25, 0]], "relaxed_in": "r²SCAN", "starting_structure": "a calculated one from the Materials Project"}, "ground_state": {"method": "r²SCAN", "program": "our DFT code", "energy_above_hull_meV_per_atom": 0, "magnetic_order": "none"}, "run_times": {"this_property": ["Our DFT code, r²SCAN single point with Bader charges (6 atoms, 384 k-points): 9 s on 4 vCPUs (AMD EPYC)."]}}